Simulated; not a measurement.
{"formula": "Ti4RhBi2", "space_group": "I4/mcm", "property": "relaxed structure and formation energy", "method": {"name": "r²SCAN", "program": "dft", "known_error": "On compounds other than oxides and halides in our tests, it missed measured formation enthalpies by 0.06 eV per atom and volumes by 1.6% on average. Its competing phases and elements may have used any of our builds. Put on one zero, their energies agreed within 0.13 meV per atom in nine of ten, but about one magnetic run in fifty ended in another state."}, "notes": ["A learned potential took the relaxation's first steps, and DFT finished it. No distortion of lower symmetry was looked for, except any that an order of spins or orbitals brings, so the crystal may be unstable against one.", "The values with spin–orbit coupling rest on a further run, with no atom moved and the spins started along c. All the others leave it out. In our tests on four compounds of Pb, formation energies lay 0.12 eV per atom below measured enthalpies on average without the coupling, and 0.03 below with it.", "The hull is built from a list of measured and predicted phases of these elements, in the same method. Most of those were relaxed by a learned potential and then loosely by DFT, which in a few left the potential's cell as it was.", "In our tests the cohesive energies of 22 transition metals missed by 0.4 eV per atom on average, and a compound carries its elements' errors in proportion.", "Without spin–orbit coupling, which lowers free atoms of Tl, Pb, Bi and Po, the cohesive energy is too high.", "The states at the Fermi level are averaged over about 0.1 eV.", "The formation energy is relative to ω-Ti (lower in r²SCAN than its usual form), fcc Rh and rhombohedral Bi.", "Our list of phases has no other structure of this formula, so none was compared.", "r²SCAN can give a metal moments that are too large, or that the real one lacks, and can choose the wrong order."], "values": {"formation_energy_eV_per_atom": -0.406, "energy_above_hull_meV_per_atom": 22, "cohesive_energy_eV_per_atom": 4.51, "band_gap_eV": 0.0, "states_at_fermi_level_per_eV_per_atom": 0.39, "unenhanced_sommerfeld_coefficient_mJ_per_K2_per_mol_of_atoms": 0.92, "density_g_per_cm3": 8.32, "volume_Å3_per_atom": 20.32, "magnetic_order": "antiferromagnetic", "kind_of_order_is_decided_in_this_method": true, "net_moment_μB_per_formula_unit": 0.0, "formation_energy_with_spin_orbit_eV_per_atom": -0.381, "band_gap_with_spin_orbit_eV": 0.0, "states_at_fermi_level_with_spin_orbit_per_eV_per_atom": 0.41, "dimensions_of_bonding": 3, "is_polar": false, "nearest_neighbours_Å": {"Rh–Rh": 2.52, "Ti–Rh": 2.63, "Ti–Bi": 2.93}, "neighbours": {"Ti": "2 Rh at 2.63 Å (57° apart), 4 Bi (1 at 2.93, 1 at 2.98 and 2 at 3.10 Å) and 7 Ti at 3.06 to 3.27 Å", "Rh": "2 Rh at 2.52 Å and 8 Ti at 2.63 Å", "Bi": "8 Ti (2 at 2.93, 2 at 2.98 and 4 at 3.10 Å)"}, "shortest_distances_of_other_pairs_Å": {"Bi–Bi": 3.91}, "lowest_mixture_of_other_formulas": [{"formula": "Ti5Bi4", "space_group": "I4/m", "share_of_atoms": 0.571, "formation_energy_eV_per_atom": -0.259, "structure_is_from": "Alexandria"}, {"formula": "Ti2Rh", "space_group": "I4/mmm", "share_of_atoms": 0.333, "formation_energy_eV_per_atom": -0.667, "structure_is_from": "the Materials Project"}, {"formula": "TiRhBi", "space_group": "F-43m", "share_of_atoms": 0.095, "formation_energy_eV_per_atom": -0.603, "structure_is_from": "OQMD"}], "energy_above_that_mixture_meV_per_atom": 22}, "structure": {"cell": {"a": 10.615, "c": 5.049}, "sites": [["Ti", "16k", 0.0854, 0.2001, 0], ["Rh", "4a", 0, 0, 0.25], ["Bi", "8h", 0.1405, 0.6405, 0]], "relaxed_in": "r²SCAN", "before_relaxation": {"source": "a guess, made by putting other elements into another crystal's structure, and relaxing or resizing it with learned potentials", "space_group": "I4/mcm", "cell": {"a": 10.563, "c": 5.05}, "sites": [["Ti", "16k", 0.0835, 0.2022, 0], ["Rh", "4a", 0, 0, 0.25], ["Bi", "8h", 0.1408, 0.6408, 0]]}}, "notes_on_the_results": {"notes": ["The relaxed crystal is itself among the listed phases, one built by analogy with a form of Ti₄CoBi₂."]}, "run_times": {"relaxation_and_ground_state": ["The learned potential PET-MAD, first guess at the structure, which DFT may not use (14 atoms): 17 s on 4 vCPUs (AMD EPYC).", "r²SCAN single point, 4 runs (14 atoms): from 10 s (160 k-points, light settings) to 25 s (160 k-points, spin-polarised, light settings) on 4 vCPUs (AMD EPYC), summing to 77 s.", "r²SCAN single point, 35 runs (spin-polarised): from 10 s to 85 s (both of those: 14 atoms, 160 k-points, light settings) on 16 vCPUs (AMD EPYC), summing to 18 min.", "r²SCAN relaxation, 5 runs (spin-polarised): from 22 s (14 atoms, 160 k-points, 5 steps) to 44 s (28 atoms, 72 k-points, 5 steps) on 16 vCPUs (AMD EPYC), summing to 2.8 min.", "r²SCAN single point with band energies (28 atoms, 160 k-points, bands at 72 k-points, spin-polarised): 92 s on 16 vCPUs (AMD EPYC).", "r²SCAN single point with density of states (28 atoms, 32 k-points, 256-point k-mesh for the density of states, spin-polarised): 36 s on 16 vCPUs (AMD EPYC).", "r²SCAN+SOC single point with density of states (28 atoms, 32 k-points, 256-point k-mesh for the density of states): 2.4 min on 16 vCPUs (AMD EPYC).", "Together these used 6.9 vCPU-hours."]}}